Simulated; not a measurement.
{"formula": "BaGa2Po4", "space_group": "I422", "property": "electric field gradients and quadrupole couplings", "method": {"name": "r²SCAN+rVV10", "program": "dft", "known_error": "In our tests on 74 crystals, 83 quadrupole couplings of various elements lay typically 10% from the measured ones, and within 25% four times in five, though small ones can be far off."}, "notes": ["The gradients are for atoms at rest. Vzz is the tensor's principal value of largest size. A coupling is the size of eQVzz/h, for the isotope's tabulated quadrupole moment Q (Stone, IAEA, INDC(NDS)-0833, 2021).", "Spin–orbit coupling is left out, which can move the gradients at and beside Po. In our tests it moved some heavy elements' by next to nothing, and Bi's in Bi₂Se₃ by over half.", "We haven't compared a gradient at Po with measurement, so the known error doesn't cover it.", "The remaining notes are on the crystal's structure and ground state.", "Nearly all the compounds of Po from which the hull is built are copies of like elements' compounds, so a missing competing phase is likelier than usual.", "Without spin–orbit coupling, the gap in r²SCAN+rVV10 of a compound of Pb, Bi or Po can be far wider than the real one, as it is in PbTe and Bi₂Te₃.", "With spin–orbit coupling a gap in r²SCAN+rVV10 is usually too narrow, so it needn't be nearer the real one than the gap without."], "caution": "Some of these results are doubtful; see the notes after them.", "structure": {"cell": {"a": 8.683, "c": 6.882}, "sites": [["Ba", "2a", 0, 0, 0], ["Ga", "4c", 0, 0.5, 0], ["Po", "8j", 0.1739, 0.6739, 0.25]], "relaxed_in": "r²SCAN+rVV10", "starting_structure": "a calculated one, made by putting other elements into a structure from the Materials Project or the Crystallography Open Database, with its cell estimated from like compounds, by learned potentials and a fit to DFT's volumes"}, "values": {"sites": {"Ba": {"Vzz_1e21_V_per_m2": 2.38, "asymmetry": 0.0, "isotope": "137Ba", "quadrupole_coupling_size_MHz": 13.6, "highest_NQR_line_MHz": 6.8}, "Ga": {"Vzz_1e21_V_per_m2": -0.58, "asymmetry": 0.97, "Vzz_axis": "at right angles to c", "isotope": "69Ga", "quadrupole_coupling_size_MHz": 2.39, "highest_NQR_line_MHz": 1.37}, "Po": {"Vzz_1e21_V_per_m2": -84.8, "asymmetry": 0.24}}}, "ground_state": {"method": "r²SCAN+rVV10", "program": "dft", "energy_above_hull_meV_per_atom": 6, "magnetic_order": "none"}, "notes_on_the_results": {"notes": ["By Löwdin's projections, Ga's p orbital along the axis of Vzz holds 0.65 electrons, and the two across it 0.61 each on average. These counts move charge from anions to cations, so they compare only between sites with like neighbours, and to about 0.03 electron. In our tests an imbalance of under 0.2 electron followed the gradient poorly.", "Where the asymmetry is near 1, Vzz's sign and axis say little.", "The remaining notes are on the crystal's structure and ground state.", "The crystal lies 6 meV per atom above another structure of this formula, one built by analogy with a form of BaAl₂Te₄, in space group P4/nbm.", "Spin–orbit coupling takes the ground state's density of states at the Fermi level from 0.00 to 0.05 per eV per atom."]}, "run_times": {"this_property": ["r²SCAN+rVV10 single point with electric field gradients (7 atoms, 192 k-points): 38 s on 4 vCPUs (Intel Xeon).", "r²SCAN+rVV10 single point (7 atoms, 192 k-points): 70 s on 4 vCPUs (Intel Xeon).", "Together these used 7.2 vCPU-minutes."]}}